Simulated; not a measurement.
{"formula": "ScAuSi", "space_group": "P2_1/m", "property": "band gap", "method": {"name": "HSE06, without phonons or spin–orbit coupling, but for the values that name the coupling", "program": "dft", "known_error": "In our tests HSE06 closed several narrow gaps, of up to 0.3 eV, and an optical one of 0.75 eV. A zero can also be false where the real crystal has a lower symmetry."}, "structure": {"cell": {"a": 6.729, "b": 4.035, "c": 11.495, "beta": 90.5}, "sites": [["Sc", "2e", 0.0186, 0.25, 0.2074], ["Sc", "2e", 0.5237, 0.25, 0.1211], ["Sc", "2e", 0.6558, 0.25, 0.4193], ["Au", "2e", 0.0122, 0.25, 0.5934], ["Au", "2e", 0.1578, 0.25, 0.9568], ["Au", "2e", 0.6339, 0.25, 0.7085], ["Si", "2e", 0.2506, 0.25, 0.4146], ["Si", "2e", 0.2699, 0.25, 0.7503], ["Si", "2e", 0.7579, 0.25, 0.9179]], "relaxed_in": "r²SCAN", "starting_structure": "a calculated one from the Open Quantum Materials Database"}, "values": {"band_gap_eV": 0.0, "band_gap_with_spin_orbit_eV": 0.0}, "ground_state": {"method": "r²SCAN", "program": "dft", "energy_above_hull_meV_per_atom": 12, "band_gap_eV": 0.0, "band_gap_with_spin_orbit_eV": 0.0, "magnetic_order": "none"}, "notes_on_the_results": {"notes": ["The valence and conduction bands overlap, by at least 0.50 eV.", "When HSE06 is made self-consistent with spin–orbit coupling, any gap is still under 0.05 eV.", "The remaining notes are on the crystal's structure and ground state.", "The crystal lies 12 meV per atom above another structure of this formula, a measured one (COD 1510292) in space group P-6m2."]}, "run_times": {"this_property": ["HSE06 single point with band energies (18 atoms, 48 k-points, bands at 9 k-points): 2.1 min on 16 vCPUs (Intel Xeon).", "HSE06+SOC single point with band energies (18 atoms, 48 k-points, bands at 1 k-point): 9.6 min on 16 vCPUs (Intel Xeon).", "Together these used 3.1 vCPU-hours."]}}